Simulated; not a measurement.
{"formula": "La2PtSn2", "space_group": "C2/m", "property": "Mössbauer parameters", "of": {"nucleus": "119Sn"}, "method": {"name": "r²SCAN", "program": "dft", "known_error": "In our tests its isomer shifts missed 27 measured ones by 0.12 mm/s on average, and its splittings were typically a quarter off, and too large for tin(II)."}, "notes": ["The parameters are for atoms at rest. Velocities are for the γ ray of 23.87 keV. The splitting has the sign of eQVzz, for the excited level's tabulated quadrupole moment Q of −132 mb (Stone, IAEA, INDC(NDS)-0833, 2021). A site's number counts its element's sites in the structure's order.", "The isomer shift is against CaSnO₃ or SnO₂, from the density at the nucleus by a straight line that is fitted to the measured shifts of 27 sites. How well it ranks similar crystals hasn't been tested.", "Spin–orbit coupling is left out, which can move the gradients at and beside Pt and Sn. In our tests it moved some heavy elements' by next to nothing, and Bi's in Bi₂Se₃ by over half."], "caution": "The crystal's structure or ground state is in some doubt; see the notes after the results.", "values": {"sites": {"Sn1": {"isomer_shift_mm_per_s": 1.88, "quadrupole_splitting_mm_per_s": -1.54, "Vzz_1e21_V_per_m2": 18.3, "asymmetry": 0.29, "Vzz_axis": "along a"}, "Sn2": {"isomer_shift_mm_per_s": 1.87, "quadrupole_splitting_mm_per_s": -1.28, "Vzz_1e21_V_per_m2": 15.1, "asymmetry": 0.38, "Vzz_axis": "towards a neighbouring Sn"}}, "mean_isomer_shift_mm_per_s": 1.87}, "structure": {"cell": {"a": 11.446, "b": 4.703, "c": 11.864, "beta": 120.52}, "sites": [["La", "4i", 0.0653, 0, 0.3742], ["La", "4i", 0.3257, 0, 0.8326], ["Pt", "4i", 0.3973, 0, 0.1686], ["Sn", "4i", 0.1063, 0, 0.9518], ["Sn", "4i", 0.3618, 0, 0.3831]], "relaxed_in": "r²SCAN", "starting_structure": "a guess, made by putting other elements into a known structure and scaling its cell"}, "ground_state": {"method": "r²SCAN", "program": "dft", "energy_above_hull_meV_per_atom": 16, "magnetic_order": "none"}, "notes_on_the_results": {"notes": ["By Löwdin's projections, Sn1's valence shell holds 1.40 s and 2.89 p electrons, of which the p orbital along the axis of Vzz holds 0.83 electrons, and the two across it 1.03 each on average; Sn2's valence shell holds 1.37 s and 3.05 p electrons, of which the p orbital along the axis of Vzz holds 0.86 electrons, and the two across it 1.09 each on average. These counts move charge from anions to cations, so they compare only between sites with like neighbours, and to about 0.03 electron. In our tests such counts followed large changes of a gradient, but not always those of about 10%. In a few test crystals an s electron was worth about +3.6 mm/s of shift, and a p electron −0.4.", "The remaining notes are on the crystal's structure and ground state.", "The crystal's relaxation moved far from the starting structure."]}, "run_times": {"this_property": ["r²SCAN single point with electric field gradients, 2 runs (10 atoms): 26 s (800 k-points) and 35 s (1,512 k-points) on 16 vCPUs (AMD EPYC).", "r²SCAN single point (10 atoms, 450 k-points): 23 s on 16 vCPUs (AMD EPYC).", "Together these used 22 vCPU-minutes."]}}